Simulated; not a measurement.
{"formula": "CdNi(TeO3)2", "space_group": "P1", "property": "band gap", "method": {"name": "HSE06, without phonons or spin–orbit coupling, but for the values that name the coupling", "program": "dft", "known_error": "In our tests on 44 magnetic insulators of 3d metals, HSE06 missed the measured gap, mostly an edge of absorption, by 0.7 eV on average, and was usually too wide."}, "notes": ["Whether the gap is direct is judged in the zone of the magnetic cell, which is twice as large as the crystal's primitive cell and folds its bands.", "Excitations within a partly filled d shell can absorb light far below this gap.", "That is with the moments along c, and is only an estimate, since a magnet's band edges may be other states in the two methods.", "The remaining notes are on the crystal's structure and ground state.", "r²SCAN+U can choose the wrong magnetic order, or give one to a crystal that really has none."], "values": {"band_gap_eV": 3.78, "gap_type": "direct", "least_direct_gap_eV": 3.78, "band_gap_with_spin_orbit_eV": 3.76, "sizes_of_the_largest_moments_within_atomic_spheres_μB": {"Ni": 1.72}}, "structure": {"cell": {"a": 5.268, "b": 5.612, "c": 5.929, "alpha": 118.39, "beta": 91.36, "gamma": 112.64}, "sites": [["Cd", "1a", 0, 0, 0], ["Ni", "1a", 0.5722, 0.1037, 0.5757], ["Te", "1a", 0.2328, 0.4571, 0.6608], ["Te", "1a", 0.7145, 0.4746, 0.1948], ["O", "1a", 0.2225, 0.0902, 0.3931], ["O", "1a", 0.4296, 0.1011, 0.9095], ["O", "1a", 0.4712, 0.6315, 0.3813], ["O", "1a", 0.6136, 0.5568, 0.8341], ["O", "1a", 0.7909, 0.2498, 0.3393], ["O", "1a", 0.9647, 0.2389, 0.7982]], "relaxed_in": "r²SCAN+U (U = 2.4 eV on Ni)", "starting_structure": "a calculated one from the Alexandria database"}, "ground_state": {"method": "r²SCAN+U", "program": "dft", "energy_above_hull_meV_per_atom": 96, "band_gap_eV": 2.89, "band_gap_with_spin_orbit_eV": 2.87, "magnetic_order": "antiferromagnetic"}, "notes_on_the_results": {"notes": ["The gap with spin–orbit coupling is HSE06's, less the 0.02 eV that the coupling takes from the gap in r²SCAN+U on this structure."]}, "run_times": {"this_property": ["HSE06 single point with band energies (20 atoms, 32 k-points, bands at 2 k-points, spin-polarised): 2.1 min on 16 vCPUs (Intel Xeon)."]}}